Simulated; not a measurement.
{"material": "amorphous Al₈₇La₁₃ oxide", "family": "amorphous high-κ oxides", "design": {"base": "Al", "second": "La", "second_percent": 13, "third": null, "third_percent": 0, "fourth": null, "fourth_percent": 0, "nitrogen": 0}, "nominal_atomic_percent": {"Al": 34.8, "La": 5.2, "O": 60.0}, "method": "One cell of this glass, which learned potentials quenched from the melt and DFT then relaxed. One cell's values scatter about the glass's. Springs kept the hot anions from pairing. So fast a quench leaves more disorder than a real glass has, and the composition may really crystallise or unmix. VASP then calculated the cells in r²SCAN+rVV10 at one k-point, without spin. A cell counts as relaxed if no force is over 0.15 eV/Å. A learned potential proposes how the ions follow a strain or a field, and directions in which it slides are pinned. That can leave one cell's modulus a fifth too high. The moduli are Voigt's averages, an upper bound. Neighbours are counted within 1.32 times the cation's usual distance to its three nearest anions, and their means are over the cations. The mean bond length averages each kind of bond's median. The formation energy is from the elements' crystals and molecules, whose runs had their own cutoff and k-meshes, with no correction. ε∞ and the Born charges are plain r²SCAN's. The spectrum is VASP's r²SCAN+U, with a U of 3 eV on La's 4f shell, in Dudarev's form. It is of independent electrons on a 2×2×2 mesh, with the empty bands raised by HSE06's shift from r²SCAN+U's levels. Tauc's line is fitted where α is 30,000 to 200,000 per cm, and no gap is given where it ends well below the cells' lowest transitions. The index is at 633 nm, from ε∞ in a finite field, with that spectrum's dispersion.", "check_against_measurements": {"summary": "Against measurements on dense films and bulk glasses of oxides and oxynitrides, this method's mean error, and its root-mean-square error in a change, were: density 1% low and 5% (45 cases); Young's modulus 18% low and 21% (29 cases); index 1% high and 3% (34 cases); dielectric constant κ 3% low and 37% (76 cases); Tauc gap 13% low and 23% (31 cases, and 1 with no value). Over amorphous materials of all sorts, they were 1% high and 2% for 50 bond lengths, and 1% high and 13% for 53 coordination numbers. No formation energy or thermal conductivity was compared. Those cases had no U on La, so the Tauc gap and the index with it haven't been compared with measurements.", "properties": {"density": {"bar": "met", "least_change_taken_as_resolved": "12%"}, "Young's modulus": {"bar": "missed, with an error in a change of 21% (23% among films), against a bar of 11% and 64% for predicting no change", "least_change_taken_as_resolved": "26%"}, "refractive index": {"bar": "missed, with an error in a change of 4.1% among films, against a bar of 3.5% and 19% for predicting no change", "least_change_taken_as_resolved": "7%"}, "dielectric constant κ": {"bar": "missed, with an error in a change of 37% (45% among films), against a bar of 15% and 90% for predicting no change", "least_change_taken_as_resolved": "57%"}, "Tauc gap": {"bar": "missed, with an error in a change of 23%, against a bar of 9% and 39% for predicting no change", "least_change_taken_as_resolved": "26%"}, "mean bond length": {"bar": "missed, with an error in a change of 2.7% among films, against a bar of 2% and 22% for predicting no change", "least_change_taken_as_resolved": "4%"}, "mean coordination number": {"bar": "missed, with an error in a change of 13% (15% among films), against a bar of 10% and 69% for predicting no change", "least_change_taken_as_resolved": "17%"}}}, "atoms_in_the_cell": {"Al": 34, "La": 6, "O": 60}, "density_g_per_cm3": 3.896, "youngs_modulus_gpa": 129.522, "mean_coordination": 4.85, "mean_bond_length_angstrom": 1.96, "formation_energy_ev_per_atom": -3.322, "static_dielectric_constant": 11.757, "refractive_index": 1.762, "tauc_gap_ev": 5.775, "bulk_modulus_gpa": 114.719, "shear_modulus_gpa": 49.367, "electronic_dielectric_constant": 3.051, "hse06_gap_between_levels_at_gamma_ev": 5.25, "failures": [], "structure_from_the_learned_potential": {"cubic_cell_side_angstrom": 10.496, "positions_angstrom": {"Al": [[3.974, 1.876, 2.408], [0.851, 3.353, 10.198], [5.588, 1.544, 9.555], [4.972, 7.802, 1.926], [5.427, 4.188, 7.768], [8.993, 9.202, 2.989], [8.574, 9.415, 6.088], [5.62, 4.784, 1.882], [3.782, 3.924, 10.334], [9.083, 6.716, 8.673], [7.016, 5.189, 4.106], [1.552, 4.074, 2.33], [2.909, 2.591, 7.751], [10.078, 1.033, 1.196], [0.412, 9.798, 9.143], [3.722, 0.701, 5.361], [10.24, 7.234, 5.392], [0.903, 10.043, 6.111], [4.513, 3.626, 4.774], [9.146, 4.509, 6.26], [6.999, 6.784, 6.993], [5.721, 6.738, 9.529], [3.103, 8.487, 10.136], [6.401, 10.485, 3.606], [2.651, 7.671, 6.31], [0.202, 2.176, 7.713], [3.21, 6.106, 3.628], [1.788, 5.901, 8.701], [4.839, 9.153, 7.779], [6.053, 8.293, 4.909], [2.461, 1.099, 0.136], [1.478, 4.287, 5.363], [7.729, 6.877, 1.244], [7.087, 1.597, 1.701]], "La": [[1.936, 9.31, 3.041], [0.322, 6.631, 0.831], [7.787, 9.575, 9.773], [6.633, 1.454, 6.567], [9.464, 2.025, 4.143], [8.111, 3.701, 10.215]], "O": [[1.991, 7.245, 9.815], [4.569, 8.107, 9.221], [10.15, 7.967, 3.791], [3.304, 3.531, 1.77], [5.592, 8.71, 3.242], [8.032, 10.311, 7.461], [7.296, 1.437, 4.407], [2.072, 9.946, 9.926], [3.922, 1.537, 6.862], [8.345, 4.303, 4.725], [3.135, 4.755, 4.814], [5.559, 3.66, 6.143], [5.096, 5.198, 0.075], [2.534, 6.177, 7.178], [9.451, 2.767, 6.551], [0.969, 8.271, 6.169], [3.295, 9.14, 7.013], [7.715, 10.374, 2.31], [5.629, 4.198, 3.601], [5.499, 0.095, 8.561], [6.591, 6.543, 5.15], [9.997, 2.919, 9.156], [3.103, 7.563, 4.58], [7.209, 5.7, 2.39], [9.864, 10.365, 5.325], [7.01, 1.171, 10.468], [1.052, 1.99, 0.889], [6.424, 3.297, 1.286], [5.693, 5.863, 7.958], [1.869, 2.069, 9.075], [0.064, 5.734, 8.844], [7.336, 7.456, 8.731], [8.842, 7.677, 6.439], [8.87, 8.115, 1.549], [4.093, 2.02, 10.379], [0.216, 4.324, 1.123], [8.267, 5.432, 7.469], [9.841, 0.175, 10.217], [0.979, 3.43, 3.874], [2.151, 4.6, 9.972], [3.467, 8.431, 1.342], [3.897, 3.822, 8.474], [0.128, 5.472, 5.688], [10.356, 10.417, 2.549], [3.834, 2.104, 4.202], [5.242, 10.335, 5.09], [1.536, 3.14, 6.755], [0.555, 0.346, 7.654], [6.213, 7.571, 0.65], [8.834, 2.193, 1.691], [5.532, 1.08, 2.424], [5.945, 8.308, 6.686], [6.352, 2.91, 8.625], [4.57, 6.197, 2.522], [9.914, 8.33, 9.106], [7.628, 9.192, 4.572], [8.547, 6.029, 10.433], [2.9, 0.609, 1.844], [2.12, 0.102, 4.978], [1.8, 5.833, 2.624]]}}, "structure_relaxed_by_dft": {"cubic_cell_side_angstrom": 10.493, "positions_angstrom": {"Al": [[3.98, 1.879, 2.408], [0.839, 3.365, 10.178], [5.587, 1.547, 9.551], [4.965, 7.795, 1.931], [5.427, 4.192, 7.768], [8.999, 9.206, 2.988], [8.579, 9.411, 6.079], [5.599, 4.778, 1.885], [3.784, 3.93, 10.33], [9.086, 6.701, 8.68], [7.007, 5.188, 4.107], [1.546, 4.052, 2.316], [2.908, 2.594, 7.751], [10.085, 1.045, 1.184], [0.419, 9.785, 9.133], [3.73, 0.698, 5.372], [10.244, 7.221, 5.377], [0.909, 10.036, 6.111], [4.513, 3.621, 4.782], [9.148, 4.503, 6.258], [7.007, 6.786, 6.988], [5.721, 6.742, 9.524], [3.1, 8.495, 10.14], [6.402, 10.472, 3.606], [2.654, 7.672, 6.314], [0.201, 2.163, 7.716], [3.197, 6.099, 3.63], [1.792, 5.908, 8.718], [4.835, 9.157, 7.778], [6.047, 8.299, 4.917], [2.46, 1.11, 0.129], [1.475, 4.266, 5.35], [7.713, 6.88, 1.248], [7.079, 1.584, 1.701]], "La": [[1.938, 9.332, 3.051], [0.309, 6.613, 0.854], [7.794, 9.571, 9.764], [6.641, 1.455, 6.571], [9.45, 2.025, 4.126], [8.105, 3.706, 10.24]], "O": [[1.978, 7.255, 9.834], [4.562, 8.11, 9.218], [10.164, 7.97, 3.777], [3.314, 3.531, 1.768], [5.602, 8.699, 3.242], [8.041, 10.31, 7.454], [7.284, 1.441, 4.4], [2.076, 9.953, 9.92], [3.933, 1.551, 6.863], [8.35, 4.311, 4.718], [3.13, 4.744, 4.814], [5.572, 3.668, 6.141], [5.103, 5.202, 0.074], [2.554, 6.195, 7.206], [9.452, 2.759, 6.537], [0.969, 8.263, 6.165], [3.294, 9.152, 7.002], [7.724, 10.38, 2.315], [5.62, 4.201, 3.603], [5.503, 0.095, 8.56], [6.587, 6.548, 5.147], [9.973, 2.908, 9.152], [3.095, 7.559, 4.582], [7.192, 5.699, 2.389], [9.87, 10.361, 5.314], [7.008, 1.166, 10.465], [1.057, 2.009, 0.889], [6.398, 3.28, 1.295], [5.699, 5.868, 7.954], [1.853, 2.083, 9.066], [0.069, 5.72, 8.859], [7.345, 7.45, 8.731], [8.838, 7.67, 6.414], [8.858, 8.114, 1.554], [4.084, 2.017, 10.361], [0.198, 4.318, 1.118], [8.274, 5.434, 7.465], [9.855, 0.174, 10.211], [0.974, 3.409, 3.864], [2.15, 4.603, 9.982], [3.457, 8.432, 1.351], [3.898, 3.824, 8.475], [0.136, 5.46, 5.678], [10.362, 10.419, 2.532], [3.85, 2.095, 4.204], [5.244, 10.32, 5.091], [1.535, 3.129, 6.747], [0.557, 0.337, 7.651], [6.203, 7.578, 0.648], [8.829, 2.191, 1.683], [5.525, 1.053, 2.416], [5.952, 8.313, 6.695], [6.35, 2.915, 8.629], [4.551, 6.191, 2.516], [9.913, 8.32, 9.093], [7.626, 9.198, 4.568], [8.537, 6.028, 10.44], [2.894, 0.622, 1.842], [2.125, 0.113, 4.983], [1.788, 5.81, 2.633]]}}, "run_times": ["melt and quench on the learned potential PET-MAD-S 1.6 (with VASP's single points, to correct its pressure), 6 runs (100 atoms): 4,754 to 7,285 s each on 4 vCPUs (AMD EPYC).", "r²SCAN+rVV10 relaxation in VASP, 6 runs (100 atoms): 277 to 762 s each on 16 vCPUs (AMD EPYC, Intel Xeon).", "r²SCAN response to a field in VASP, 4 runs (100 atoms): 789 to 1,245 s each on 16 vCPUs (AMD EPYC, Intel Xeon).", "r²SCAN+rVV10 force constants in VASP, 4 runs (100 atoms): 609 to 1,148 s each on 16 vCPUs (AMD EPYC, Intel Xeon).", "r²SCAN+rVV10 elastic constants in VASP, 6 runs (100 atoms): 857 to 1,275 s each on 16 vCPUs (AMD EPYC, Intel Xeon).", "HSE06 levels in VASP, 4 runs (100 atoms): 138 to 175 s each on 16 vCPUs (AMD EPYC, Intel Xeon).", "r²SCAN+U levels in VASP, 4 runs (100 atoms): 118 to 319 s each on 4 vCPUs (AMD EPYC, Intel Xeon).", "r²SCAN+U optical spectrum in VASP, 4 runs (100 atoms): 445 to 734 s each on 16 vCPUs (AMD EPYC)."]}